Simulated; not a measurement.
{"formula": "PtAlO2", "space_group": "P6_3/mmc", "property": "orbital make-up of the electronic states", "method": {"name": "r²SCAN, with Löwdin's projections of the states", "program": "our DFT code", "known_error": "In our tests on 61 crystals, our DFT code and VASP agreed within 0.05 eV on a centre and 1 point on a share nine times in ten, but another choice of orbitals often changes a share by 10 to 60% of itself, and typically moves a centre by 0.1 eV, or by 0.3 for an early metal's d and 0.7 for a metal's p."}, "notes": ["Our DFT code projects the states on free atoms' orbitals, made orthogonal by Löwdin's method, and our own script averages over energy, so counts and shares are approximate.", "A shell's centre is the mean energy of the middle 80% of its filled states, over all its element's atoms, and its marks are the means around their 10% and 90% points. Its count includes its share of the bonds, so a formally empty shell has one too.", "What a shell has below the lowest energy that is counted, as in the 2s bands of N, O and F, is left out, so its count can be short.", "Energies are from the Fermi level, and states are counted down to −12 eV. A shell may have gaps between its marks, so its centre is a mean and needn't be a level. Weight in a distant band can pull a mark far out, and the centre too.", "Densities of states are of both spins, and are converged to about 5%, except beside narrow peaks and in dips. Those at the Fermi level are averaged over about 0.1 eV, so beside a steep edge they take in its tail.", "The rest of the states lies in shells that aren't named, such as most elements' outer s, or in no orbital, as between the atoms. Most metals' empty p shells aren't projected on, so their neighbours' counts and shares take in part of that weight.", "These states are calculated without spin–orbit coupling, which would split Pt 5d."], "structure": {"cell": {"a": 2.825, "c": 12.004}, "sites": [["Pt", "2c", "1/3", "2/3", 0.25], ["Al", "2a", 0, 0, 0], ["O", "4f", "1/3", "2/3", 0.0799]], "relaxed_in": "r²SCAN", "starting_structure": "a calculated one from the Alexandria database"}, "values": {"filled_shells": {"Pt 5d": {"electrons_per_atom": 8.7, "centre_eV": -3.25, "lower_mark_eV": -6.4, "upper_mark_eV": -1.2}, "Al 3p": {"electrons_per_atom": 0.7, "centre_eV": -7.21, "lower_mark_eV": -9.0, "upper_mark_eV": -4.3}, "O 2p": {"electrons_per_atom": 5.1, "centre_eV": -6.36, "lower_mark_eV": -9.0, "upper_mark_eV": -3.9}}, "states_at_the_fermi_level_per_eV_per_atom": 0.12, "mean_states_per_eV_per_atom_in_ranges_from_the_fermi_level": {"−1.5 to 0 eV": 0.25, "−0.3 to 0 eV": 0.14, "0 to 0.3 eV": 0.094, "0 to 1.5 eV": 0.17}, "shares_at_the_fermi_level_percent": {"Pt 5d": 86, "O 2p": 3, "the rest": 10}, "states_at_the_fermi_level_per_eV_per_atom_of_its_element": {"Pt 5d": 0.42, "Al 3p": 0.002, "O 2p": 0.008}}, "ground_state": {"method": "r²SCAN", "program": "our DFT code", "energy_above_hull_meV_per_atom": 0, "magnetic_order": "none"}, "notes_on_the_results": {"notes": ["Within 1.5 eV of the Fermi level the density of states, per eV and atom and averaged over about 0.1 eV, is highest (0.74) at the lower end of that range. Within 1.5 eV of the Fermi level it is lowest (0.000) at the upper end of that range."]}, "run_times": {"this_property": ["Our DFT code, r²SCAN single point with density of states (8 atoms, 588 k-points, 4,374-point k-mesh for the density of states): 18 s on 4 vCPUs (AMD EPYC)."]}}